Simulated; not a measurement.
{"formula": "AgInAl4Te8", "space_group": "C2", "property": "infrared spectrum", "method": {"name": "r²SCAN+rVV10, from the harmonic vibrations at Γ and the Born charges, with the response to a field in r²SCAN", "program": "dft", "known_error": "In our tests of r²SCAN on 200 measured infrared and Raman lines of 41 crystals, half of the frequencies were within 1.6% and nine in ten within 7%, soft ones worst, but no intensity was compared with a measurement."}, "notes": ["By symmetry, the optical modes are 18A + 21B, seen in both Raman and infrared spectra.", "Only a few kinds of bond are examined in naming a mode's motion, so it may also stretch others.", "The lines are at their harmonic, transverse frequencies. Stability away from Γ wasn't calculated. Intensities are areas, averaged over directions and for a mole of the formula as it's written. A relative one has the largest as 100. Brackets give the direction of the field that is absorbed. Only the main shares of the kinetic energy are given.", "The values leave out spin–orbit coupling.", "The remaining notes are on the crystal's structure and ground state.", "r²SCAN+rVV10 puts Cu's and Ag's filled d levels too high, so such a compound's gap is typically 0.6 to 1.1 eV too narrow, and can close.", "With spin–orbit coupling a gap in r²SCAN+rVV10 is usually too narrow, so it needn't be nearer the real one than the gap without."], "values": {"infrared_active_lines": 39, "strongest_line_cm-1": 252, "its_intensity_km_per_mol": 759, "total_intensity_km_per_mol": 3431, "highest_polar_longitudinal_frequency_cm-1": 354, "lines": [{"frequency_cm-1": 33, "symmetry": "A (∥ b)", "relative_intensity": 0, "raman_active": true, "kinetic_energy": "Te 66%, Ag 16%"}, {"frequency_cm-1": 36, "symmetry": "B (⊥ b)", "relative_intensity": 0, "raman_active": true, "kinetic_energy": "Te 53%, Ag 34%"}, {"frequency_cm-1": 40, "symmetry": "B (⊥ b)", "relative_intensity": 0, "raman_active": true, "kinetic_energy": "Te 51%, Ag 40%"}, {"frequency_cm-1": 45, "symmetry": "A (∥ b)", "relative_intensity": 0, "raman_active": true, "kinetic_energy": "Te 91%"}, {"frequency_cm-1": 51, "symmetry": "B (⊥ b)", "relative_intensity": 0, "raman_active": true, "kinetic_energy": "Te 77%"}, {"frequency_cm-1": 54, "symmetry": "A (∥ b)", "relative_intensity": 0, "raman_active": true, "kinetic_energy": "Te 87%"}, {"frequency_cm-1": 55, "symmetry": "B (⊥ b)", "relative_intensity": 1, "raman_active": true, "kinetic_energy": "Te 68%, In 25%"}, {"frequency_cm-1": 56, "symmetry": "B (⊥ b)", "relative_intensity": 1, "raman_active": true, "kinetic_energy": "Te 75%"}, {"frequency_cm-1": 68, "symmetry": "A (∥ b)", "relative_intensity": 0, "raman_active": true, "kinetic_energy": "Te 59%, Ag 27%"}, {"frequency_cm-1": 72, "symmetry": "A (∥ b)", "relative_intensity": 0, "raman_active": true, "kinetic_energy": "Te 68%, In 23%"}, {"frequency_cm-1": 77, "symmetry": "B (⊥ b)", "relative_intensity": 0, "raman_active": true, "kinetic_energy": "Te 85%"}, {"frequency_cm-1": 83, "symmetry": "B (⊥ b)", "relative_intensity": 0, "raman_active": true, "kinetic_energy": "Te 85%"}, {"frequency_cm-1": 86, "symmetry": "B (⊥ b)", "relative_intensity": 0, "raman_active": true, "kinetic_energy": "Te 86%"}, {"frequency_cm-1": 95, "symmetry": "A (∥ b)", "relative_intensity": 1, "raman_active": true, "kinetic_energy": "Te 91%"}, {"frequency_cm-1": 100, "symmetry": "B (⊥ b)", "relative_intensity": 0, "raman_active": true, "kinetic_energy": "Te 91%"}, {"frequency_cm-1": 101, "symmetry": "A (∥ b)", "relative_intensity": 0, "raman_active": true, "kinetic_energy": "Te 100%"}, {"frequency_cm-1": 119, "symmetry": "A (∥ b)", "relative_intensity": 0, "raman_active": true, "kinetic_energy": "Te 88%"}, {"frequency_cm-1": 124, "symmetry": "B (⊥ b)", "relative_intensity": 1, "raman_active": true, "kinetic_energy": "Te 63%, Ag 35%"}, {"frequency_cm-1": 127, "symmetry": "B (⊥ b)", "relative_intensity": 2, "raman_active": true, "kinetic_energy": "Te 54%, Ag 45%"}, {"frequency_cm-1": 130, "symmetry": "A (∥ b)", "relative_intensity": 0, "raman_active": true, "kinetic_energy": "Te 97%"}, {"frequency_cm-1": 133, "symmetry": "A (∥ b)", "relative_intensity": 1, "raman_active": true, "kinetic_energy": "Te 85%"}, {"frequency_cm-1": 138, "symmetry": "B (⊥ b)", "relative_intensity": 0, "raman_active": true, "kinetic_energy": "Te 86%"}, {"frequency_cm-1": 144, "symmetry": "A (∥ b)", "relative_intensity": 0, "raman_active": true, "kinetic_energy": "Te 98%"}, {"frequency_cm-1": 149, "symmetry": "A (∥ b)", "relative_intensity": 2, "raman_active": true, "kinetic_energy": "Te 84%, Ag 15%"}, {"frequency_cm-1": 160, "symmetry": "B (⊥ b)", "relative_intensity": 14, "raman_active": true, "kinetic_energy": "In 53%, Te 47%"}, {"frequency_cm-1": 163, "symmetry": "B (⊥ b)", "relative_intensity": 14, "raman_active": true, "kinetic_energy": "In 55%, Te 45%"}, {"frequency_cm-1": 170, "symmetry": "A (∥ b)", "relative_intensity": 11, "raman_active": true, "kinetic_energy": "Te 53%, In 47%"}, {"frequency_cm-1": 245, "symmetry": "B (⊥ b)", "relative_intensity": 21, "raman_active": true, "kinetic_energy": "Al 83%, Te 17%", "motion": "stretches Al–Te"}, {"frequency_cm-1": 252, "symmetry": "A (∥ b)", "relative_intensity": 100, "raman_active": true, "kinetic_energy": "Al 85%", "motion": "stretches Al–Te"}, {"frequency_cm-1": 258, "symmetry": "B (⊥ b)", "relative_intensity": 24, "raman_active": true, "kinetic_energy": "Al 88%", "motion": "stretches Al–Te"}, {"frequency_cm-1": 274, "symmetry": "B (⊥ b)", "relative_intensity": 48, "raman_active": true, "kinetic_energy": "Al 91%", "motion": "stretches Al–Te"}, {"frequency_cm-1": 300, "symmetry": "A (∥ b)", "relative_intensity": 2, "raman_active": true, "kinetic_energy": "Al 85%", "motion": "stretches Al–Te"}, {"frequency_cm-1": 309, "symmetry": "B (⊥ b)", "relative_intensity": 52, "raman_active": true, "kinetic_energy": "Al 88%", "motion": "stretches Al–Te"}, {"frequency_cm-1": 315, "symmetry": "B (⊥ b)", "relative_intensity": 34, "raman_active": true, "kinetic_energy": "Al 86%", "motion": "stretches Al–Te"}, {"frequency_cm-1": 322, "symmetry": "A (∥ b)", "relative_intensity": 43, "raman_active": true, "kinetic_energy": "Al 88%", "motion": "stretches Al–Te"}, {"frequency_cm-1": 333, "symmetry": "A (∥ b)", "relative_intensity": 0, "raman_active": true, "kinetic_energy": "Al 91%", "motion": "stretches Al–Te"}, {"frequency_cm-1": 337, "symmetry": "B (⊥ b)", "relative_intensity": 32, "raman_active": true, "kinetic_energy": "Al 89%", "motion": "stretches Al–Te"}, {"frequency_cm-1": 345, "symmetry": "A (∥ b)", "relative_intensity": 0, "raman_active": true, "kinetic_energy": "Al 92%", "motion": "stretches Al–Te"}, {"frequency_cm-1": 345, "symmetry": "B (⊥ b)", "relative_intensity": 43, "raman_active": true, "kinetic_energy": "Al 91%", "motion": "stretches Al–Te"}]}, "structure": {"cell": {"a": 8.695, "b": 11.82, "c": 8.694, "beta": 90.23}, "sites": [["Ag", "2a", 0, 0, 0], ["In", "2b", 0, 0.5066, 0.5], ["Al", "2a", 0, 0.5156, 0], ["Al", "2b", 0, 0.9905, 0.5], ["Al", "4c", 0.2397, 0.7537, 0.2458], ["Te", "4c", 0.007, 0.3678, 0.2355], ["Te", "4c", 0.0167, 0.8642, 0.7416], ["Te", "4c", 0.2315, 0.1399, 0.4889], ["Te", "4c", 0.2447, 0.6399, 0.9903]], "relaxed_in": "r²SCAN+rVV10", "starting_structure": "a calculated one from the Materials Project"}, "ground_state": {"method": "r²SCAN+rVV10", "program": "dft", "energy_above_hull_meV_per_atom": 0, "magnetic_order": "none"}, "notes_on_the_results": {"notes": ["The Born charges, as means over directions and each element's atoms, are 0.97 for Ag, 2.74 for In, 2.43 for Al and −1.68 for Te. A line's dipole needn't follow from the mean Born charges, since their principal values run from −2.48 to −0.70 for Te."]}, "run_times": {"this_property": ["r²SCAN+rVV10 finite-difference Γ-point phonons with their ground state (14 atoms, 63 k-points): 6.9 min on 16 vCPUs (Intel Xeon).", "r²SCAN DFPT permittivity and Born charges with their ground state (14 atoms, 63 k-points, 84-point k-mesh for the density and further k-points of its own for the field's response): 14 min on 4 vCPUs (Intel Xeon).", "Together these used 2.8 vCPU-hours."]}}